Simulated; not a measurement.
{"formula": "AgTaO3", "space_group": "R-3c", "property": "relaxed structure and ground state", "method": {"name": "PBEsol", "program": "VASP 6.6.1", "in_general": "The crystal is relaxed with density functional theory in VASP, a plane-wave PAW code, using PBEsol, a GGA functional, with spin. DFT starts from a learned potential's guess (PET-MAD or PET-OMat) where that lies near the starting structure, and from the starting structure too where the guess goes far. A few collinear magnetic orders are tried wherever a moment survives, and the relaxation keeps the starting symmetry unless such an order lowers it. All this is at 0 K, for perfectly ordered crystals, without zero-point energy, spin–orbit coupling, a Hubbard U or long-range dispersion forces. VASP gives the energies, forces and stresses, and our own optimiser moves the atoms and the cell, with the stress corrected for the finite cutoff."}, "values": {"volume_Å3_per_atom": 11.96, "density_g_per_cm3": 9.35, "formation_energy_eV_per_atom": -2.022, "band_gap_eV": 1.76, "least_direct_gap_eV": 1.86, "magnetic_order": "none"}, "structure": {"cell": {"a": 5.478, "c": 13.808}, "sites": [["Ag", "6a", 0, 0, 0.25], ["Ta", "6b", 0, 0, 0], ["O", "18e", 0.4318, 0, 0.25]], "relaxed_in": "PBEsol", "starting_structure": "a measured one from the Crystallography Open Database", "before_relaxation": {"space_group": "R3c", "cell": {"a": 5.528, "c": 13.716}, "sites": [["Ag", "6a", 0, 0, 0], ["Ta", "6a", 0, 0, 0.2492], ["O", "18b", 0.0097, 0.4499, 0.4982]]}}, "measured": ["Measured at an unlisted temperature, in space group R3c: a = 5.528 Å and c = 13.716 Å (Zeitschrift für Kristallographie 177, 53, 1986; COD 8103400). The relaxed volume is 1.1% smaller. The relaxed crystal is more symmetric than the measured one: its cell's shape differs by strains of up to 1.1%, and its atoms are displaced by up to 0.09 Å."], "notes_on_the_results": {"notes": ["Relaxed AgTaO₃: space group R-3c, 10 atoms in the primitive cell, 11.96 Å³ per atom, 9.35 g/cm³", "The crystal began in space group R3c with 10 atoms in the primitive cell, and ended within 0.03 Å of this higher symmetry.", "Neighbours: Ag has 9 O (3 at 2.37 and 6 at 2.82 Å) [3 more O at 3.11 Å]. Ta has 6 O at 1.99 Å [TaO₆ octahedron]. O has 2 Ta at 1.99 Å (158° apart) and 3 Ag (1 at 2.37 and 2 at 2.82 Å). The shortest Ag–Ta distance is 3.37 Å, Ag–Ag 3.91 Å and Ta–Ta 3.91 Å.", "Formation energy: −2.022 eV per atom, from fcc Ag (space group Fm-3m), bcc Ta (space group Im-3m) and O₂ molecules.", "Magnetism: no moments survive from a start with parallel spins.", "Band gap (PBEsol): 1.76 eV, indirect, from a point near k = (0.5, 0, 0) to the zone-boundary point k = (0, 0.5, 1). The least direct gap is 1.86 eV, at the zone-boundary point k = (0, 0.5, 1). Here k is in the reciprocal axes of the conventional cell."]}, "run_times": {"this_calculation": ["VASP, PBEsol single point (10 atoms, 50 k-points, spin-polarised, light settings): 1.8 min on 16 vCPUs (AMD EPYC).", "The learned potential PET-OMat, finite-difference Hessian to precondition DFT's relaxation, 2 runs (10 atoms): 10 to 11 s each on 4 vCPUs (AMD EPYC).", "VASP, PBEsol relaxation, 2 runs (10 atoms): 2.0 min (50 k-points, 7 steps) and 2.4 min (6×6×6 k-mesh, 3 steps) on 16 vCPUs (AMD EPYC).", "VASP, PBEsol single point with band energies (10 atoms, 108 k-points, bands at 79 k-points): 1.7 min on 16 vCPUs (AMD EPYC).", "Together these used 2.2 vCPU-hours."]}}